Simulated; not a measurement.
{"material": "Hf on ZnS(110)", "family": "semiconductors under one contact", "design": {"semiconductor": "ZnS", "face": "(110)", "contact": "Hf"}, "name": "Hf on ZnS(110)", "semiconductor": "ZnS", "semiconductor_face": "(110)", "contact": "Hf", "contact_structure": "hcp", "contact_space_group": "P6_3/mmc", "spin": "none, so any magnetic order is left out", "terminating_element": null, "segregated_element": null, "method": "Periodic cells of alternating semiconductor and contact, each with two interfaces and its own orientation of the contact, which takes the strain. The learned potential PET-MAD chose each cell's endings and arrangement. Our DFT code then relaxed all but the semiconductor's middle in r²SCAN (PAW, 480 eV). A barrier joins r²SCAN's Fermi level to the bulk's HSE06 band edges through the electrostatic potential in that middle, with spin–orbit coupling in the valence edge. It and the interface energy are means of the cell's two interfaces. The interface energy is against the bulk semiconductor and the strained contact, whose strain energy is the learned potential's, at the chemical potentials given, which are in the middle of any range that is left free, and against the pure element for any added atoms. That with no reservoir has each cell at the potentials that favour it least, of those that the two crystals allow. A relaxation has settled once its forces are under 0.12 eV/Å and the next step promises under 0.03 eV, or once they are under 0.35 eV/Å and two steps have gained under 0.03 eV.", "check_against_measurements": {"summary": "The calculated electron barriers were compared with 84 published values, for cleanly laid metals and a few silicides on 16 semiconductors, and their difference between two semiconductors under one contact was 0.42 eV off (root mean square), or 0.38 eV without two partly finished cases. Diamond, SiC, GaN and ZnO were then set aside, as their barriers had been 0.6 to 1.2 eV off in separate checks of changing the contact, and on the other eleven it was 0.30 eV off, against 0.58 eV for predicting none, with barriers that were 0.16 eV too low on average, and nearly 0.4 eV on ZnS, ZnTe and CdTe. The difference between two contacts on one III–V crystal was worse than predicting none, and so was that between two nitrides or other such compounds on Si or Ge. On Ge, counting a later comparison, six of the seven contacts that were calculated under 0.35 eV measure 0.49 to 0.60. The ordered alloys, InAs, GaSb, AlSb, AlP, BP, BAs, BeTe, CdSe, the polar faces of CdS, compound contacts on any of these but Si and Ge, hole barriers, interface energies and the effect of changing the face are unchecked.", "properties": {"electron barrier": {"bar": "missed, with an error in a change of 0.42 eV, against a bar of 0.40 and 1.50 for predicting no change, once two partly finished cases are counted", "least_change_taken_as_resolved": "0.45 eV"}}, "failed": {"a barrier's change between two contacts on one III–V crystal": "an error in a change of 0.22 eV, against a bar of 0.40 and 0.17 for predicting no change", "a barrier's change between two nitrides or other such compounds on Si or Ge": "an error in a change of 0.36 eV, against a bar of 0.40 and 0.26 for predicting no change"}}, "notes": ["every interface is clean and at 0 K; the search lets the outer 3 to 4 Å of each crystal mix, which for a reactive metal can take up most or all of the contact, as that may be only 11 Å thick", "the search is short and can miss the lowest arrangement, and the barriers have no image lowering or band bending", "the k-mesh is shifted to leave out the zone's centre, so states at a band's very edge aren't sampled; a negative barrier means that the Fermi level lies in the band, and its size is rough", "VASP supplied the band edges' small steps from the k-mesh to the true extrema, and the spin–orbit shift"], "caution": "Some of these results are doubtful; see the notes after them.", "electron_barrier_eV": 0.85, "hole_barrier_eV": 2.5, "hse06_band_gap_eV": 3.36, "interface_energy_J_per_m2": -0.71, "interface_energy_with_no_reservoir_J_per_m2": 0.11, "values_are": "means over the cells", "cells_without_a_result": 0, "barrier_standard_error_eV": 0.16, "barrier_standard_error_is": "from the difference between a cell's two interfaces", "chemical_potentials_against_the_elements_eV": {"Zn": -0.98, "S": -0.98, "Hf": 0.0}, "cells": [{"contact_face": "(10-10)", "contact_strains_percent": [6.8, -4.7], "area_angstrom2": 82.1, "formula": "Hf44S57Zn49", "electron_barrier_eV": 0.81, "hole_barrier_eV": 2.55, "interface_energy_J_per_m2": -0.83, "rough_electron_barriers_at_the_semiconductors_upper_and_lower_faces_from_the_field_in_its_middle_eV": [0.75, 0.87], "k_mesh": [6, 2, 1], "largest_force_eV_per_angstrom": 0.119, "relaxation_settled": true, "thickest_mixed_layer_angstrom": 1.6, "contact_atoms": 44, "contact_atoms_over_3.6_angstrom_from_the_semiconductors": 22, "structure_from_the_learned_potential": {"lattice_angstrom": [[0.0, 5.388, 0.0], [-15.24, 0.0, 0.0], [5.28, -2.613, 36.933]], "species": ["Hf", "Hf", "Hf", "Hf", "Hf", "Hf", "Hf", "Hf", "Hf", "Hf", "S", "Zn", "Hf", "Hf", "Hf", "S", "S", "S", "S", "Hf", "S", "S", "S", "S", "Zn", "Zn", "Zn", "Zn", "Zn", "Zn", "Zn", "Zn", "S", "S", "S", "S", "S", "S", "S", "S", "Zn", "Zn", "Zn", "Zn", "S", "S", "S", "S", "Zn", "Zn", "Zn", "Zn", "S", "S", "S", "S", "Zn", "Zn", "Zn", "Zn", "S", "S", "S", "S", "Zn", "Zn", "Zn", "Zn", "S", "S", "S", "S", "Zn", "Zn", "Zn", "Zn", "S", "S", "S", "S", "Zn", "Zn", "Zn", "Zn", "S", "S", "S", "S", "Zn", "Zn", "Zn", "Zn", "S", "S", "Zn", "Zn", "Zn", "S", "S", "Zn", "S", "S", "Zn", "S", "Zn", "Zn", "Zn", "S", "Zn", "Zn", "Zn", "S", "S", "S", "S", "Zn", "S", "S", "S", "S", "Hf", "Hf", "Hf", "Hf", "Hf", "Hf", "Hf", "Hf", "Hf", "Hf", "Hf", "Hf", "Hf", "Hf", "Hf", "Hf", "Hf", "Hf", "Hf", "Hf", "Hf", "Hf", "Hf", "Hf", "Hf", "Hf", "Hf", "Hf", "Hf", "Hf"], "cartesian_positions_angstrom": [[-0.302, 1.335, -14.833], [-12.423, 1.469, -14.869], [-3.269, 1.827, -14.613], [-6.328, 1.519, -14.588], [-9.466, 1.38, -14.288], [-10.994, 4.089, -13.858], [-8.056, 4.117, -13.844], [-5.104, 4.245, -13.471], [-2.015, 4.468, -13.356], [-14.02, 4.098, -13.421], [-13.964, 1.383, -12.836], [-1.43, 1.88, -12.182], [-4.181, 1.605, -11.801], [-7.524, 1.508, -11.721], [-11.571, 1.529, -11.684], [-12.144, 4.077, -11.607], [-6.978, 4.062, -11.568], [-0.374, 4.021, -11.469], [-3.727, 4.272, -11.355], [-9.568, 4.522, -11.247], [-9.55, 2.263, -10.093], [-1.977, 1.416, -9.673], [-5.697, 1.423, -9.66], [-13.3, 1.347, -9.582], [-0.016, 5.394, -9.605], [-7.695, 5.329, -9.397], [-3.773, 5.385, -9.306], [-11.42, 5.344, -9.372], [-1.863, 2.699, -7.696], [-9.531, 2.738, -7.703], [-13.357, 2.662, -7.669], [-5.699, 2.693, -7.64], [0.005, 4.066, -7.676], [-3.798, 4.011, -7.541], [-7.583, 4.025, -7.536], [-11.456, 4.016, -7.526], [-13.355, 1.356, -5.73], [-9.523, 1.368, -5.804], [-5.704, 1.349, -5.741], [-1.89, 1.364, -5.764], [-11.443, 0.035, -5.668], [-7.623, 0.03, -5.661], [-3.787, 0.025, -5.666], [0.003, -0.02, -5.726], [-11.43, 4.041, -3.81], [-7.62, 4.041, -3.81], [-3.81, 4.041, -3.81], [0.0, 4.041, -3.81], [-9.525, 2.694, -3.81], [-5.715, 2.694, -3.81], [-1.905, 2.694, -3.81], [-13.335, 2.694, -3.81], [-9.525, 1.347, -1.905], [-5.715, 1.347, -1.905], [-1.905, 1.347, -1.905], [-13.335, 1.347, -1.905], [-7.62, 0.0, -1.905], [-3.81, 0.0, -1.905], [0.0, 0.0, -1.905], [-11.43, 0.0, -1.905], [-7.62, 4.041, 0.0], [-3.81, 4.041, 0.0], [0.0, 4.041, 0.0], [-11.43, 4.041, 0.0], [-5.715, 2.694, 0.0], [-1.905, 2.694, 0.0], [-13.335, 2.694, 0.0], [-9.525, 2.694, 0.0], [-5.715, 1.347, 1.905], [-1.905, 1.347, 1.905], [-13.335, 1.347, 1.905], [-9.525, 1.347, 1.905], [-3.81, 0.0, 1.905], [0.0, 0.0, 1.905], [-11.43, 0.0, 1.905], [-7.62, 0.0, 1.905], [-3.81, 4.041, 3.81], [0.0, 4.041, 3.81], [-11.43, 4.041, 3.81], [-7.62, 4.041, 3.81], [-1.905, 2.694, 3.81], [-13.335, 2.694, 3.81], [-9.525, 2.694, 3.81], [-5.715, 2.694, 3.81], [-1.862, 1.34, 5.704], [-13.341, 1.382, 5.807], [-9.561, 1.318, 5.687], [-5.716, 1.318, 5.661], [0.05, -0.039, 5.764], [-11.49, -0.028, 5.744], [-7.645, 0.011, 5.678], [-3.775, 0.023, 5.679], [-7.641, 4.021, 7.575], [-3.805, 4.049, 7.586], [-5.709, 2.741, 7.454], [-1.86, 2.749, 7.54], [-9.57, 2.701, 7.526], [-11.462, 4.022, 7.698], [-15.192, 4.06, 7.758], [-13.334, 2.594, 7.849], [-5.731, 1.337, 9.308], [-1.946, 1.343, 9.392], [-7.622, 5.409, 9.414], [-9.54, 1.288, 9.392], [-3.827, 5.407, 9.458], [-11.507, 5.351, 9.609], [-15.202, 5.457, 9.681], [-13.294, 1.367, 9.888], [-5.754, 2.663, 11.09], [-9.306, 2.683, 11.112], [-2.134, 2.668, 11.172], [-7.512, 4.186, 11.444], [-4.052, 4.195, 11.48], [-0.635, 4.296, 11.64], [-11.101, 4.072, 11.64], [-12.262, 1.936, 12.671], [-9.021, 1.502, 13.114], [-5.802, 1.514, 13.102], [-14.771, 1.545, 13.207], [-2.638, 1.552, 13.165], [-5.778, 4.318, 13.646], [-2.617, 4.355, 13.714], [-8.906, 4.307, 13.713], [-14.825, 4.338, 13.902], [-11.878, 4.521, 14.018], [-10.451, 1.725, 15.144], [-13.305, 1.767, 15.219], [-7.371, 1.581, 15.058], [-4.242, 1.739, 15.082], [-1.123, 1.62, 15.172], [-4.243, 4.45, 16.454], [-7.279, 4.264, 16.436], [-1.192, 4.309, 16.606], [-10.309, 4.418, 16.599], [-13.376, 4.454, 16.722], [-11.828, 1.639, 17.942], [-14.878, 1.74, 17.867], [-2.727, 1.644, 17.794], [-5.795, 1.655, 17.72], [-8.82, 1.637, 17.774], [-11.839, 4.354, 19.494], [-14.878, 4.403, 19.535], [-2.694, 4.363, 19.6], [-5.771, 4.373, 19.366], [-8.814, 4.336, 19.428], [-13.378, 1.89, 20.739], [-1.153, 1.655, 20.562], [-4.296, 1.713, 20.464], [-7.377, 1.583, 20.542], [-10.384, 1.414, 20.816]]}, "structure_relaxed_in_r2scan": {"lattice_angstrom": [[0.0, 5.388, 0.0], [-15.24, 0.0, 0.0], [5.315, -2.544, 36.901]], "species": ["Hf", "Hf", "Hf", "Hf", "Hf", "Hf", "Hf", "Hf", "Hf", "Hf", "S", "Zn", "Hf", "Hf", "Hf", "S", "S", "S", "S", "Hf", "S", "S", "S", "S", "Zn", "Zn", "Zn", "Zn", "Zn", "Zn", "Zn", "Zn", "S", "S", "S", "S", "S", "S", "S", "S", "Zn", "Zn", "Zn", "Zn", "S", "S", "S", "S", "Zn", "Zn", "Zn", "Zn", "S", "S", "S", "S", "Zn", "Zn", "Zn", "Zn", "S", "S", "S", "S", "Zn", "Zn", "Zn", "Zn", "S", "S", "S", "S", "Zn", "Zn", "Zn", "Zn", "S", "S", "S", "S", "Zn", "Zn", "Zn", "Zn", "S", "S", "S", "S", "Zn", "Zn", "Zn", "Zn", "S", "S", "Zn", "Zn", "Zn", "S", "S", "Zn", "S", "S", "Zn", "S", "Zn", "Zn", "Zn", "S", "Zn", "Zn", "Zn", "S", "S", "S", "S", "Zn", "S", "S", "S", "S", "Hf", "Hf", "Hf", "Hf", "Hf", "Hf", "Hf", "Hf", "Hf", "Hf", "Hf", "Hf", "Hf", "Hf", "Hf", "Hf", "Hf", "Hf", "Hf", "Hf", "Hf", "Hf", "Hf", "Hf", "Hf", "Hf", "Hf", "Hf", "Hf", "Hf"], "cartesian_positions_angstrom": [[-0.283, 1.44, -14.835], [-12.462, 1.51, -14.859], [-3.239, 1.86, -14.63], [-6.276, 1.52, -14.572], [-9.434, 1.572, -14.368], [-11.002, 4.326, -13.83], [-8.038, 4.334, -13.822], [-5.132, 4.231, -13.408], [-2.01, 4.516, -13.352], [-13.995, 4.161, -13.398], [-13.993, 1.442, -12.808], [-1.325, 1.951, -12.233], [-4.091, 1.625, -11.788], [-7.388, 1.565, -11.785], [-11.635, 1.653, -11.704], [-12.149, 4.166, -11.563], [-6.996, 4.174, -11.526], [-0.364, 4.106, -11.445], [-3.691, 4.286, -11.346], [-9.563, 4.653, -11.232], [-9.554, 2.269, -10.185], [-1.985, 1.458, -9.658], [-5.694, 1.406, -9.613], [-13.29, 1.353, -9.534], [-0.026, 5.464, -9.578], [-7.716, 5.352, -9.341], [-3.77, 5.4, -9.295], [-11.4, 5.346, -9.314], [-1.87, 2.714, -7.695], [-9.538, 2.736, -7.791], [-13.379, 2.68, -7.653], [-5.684, 2.684, -7.641], [-0.008, 4.087, -7.663], [-3.798, 4.023, -7.525], [-7.576, 3.994, -7.511], [-11.471, 3.987, -7.485], [-13.358, 1.354, -5.71], [-9.523, 1.379, -5.807], [-5.708, 1.346, -5.721], [-1.891, 1.375, -5.748], [-11.434, 0.044, -5.676], [-7.635, 0.03, -5.676], [-3.788, 0.039, -5.666], [-0.005, -0.009, -5.723], [-11.43, 4.041, -3.81], [-7.62, 4.041, -3.81], [-3.81, 4.041, -3.81], [0.0, 4.041, -3.81], [-9.525, 2.694, -3.81], [-5.715, 2.694, -3.81], [-1.905, 2.694, -3.81], [-13.335, 2.694, -3.81], [-9.525, 1.347, -1.905], [-5.715, 1.347, -1.905], [-1.905, 1.347, -1.905], [-13.335, 1.347, -1.905], [-7.62, 0.0, -1.905], [-3.81, 0.0, -1.905], [0.0, 0.0, -1.905], [-11.43, 0.0, -1.905], [-7.62, 4.041, 0.0], [-3.81, 4.041, 0.0], [0.0, 4.041, 0.0], [-11.43, 4.041, 0.0], [-5.715, 2.694, 0.0], [-1.905, 2.694, 0.0], [-13.335, 2.694, 0.0], [-9.525, 2.694, 0.0], [-5.715, 1.347, 1.905], [-1.905, 1.347, 1.905], [-13.335, 1.347, 1.905], [-9.525, 1.347, 1.905], [-3.81, 0.0, 1.905], [0.0, 0.0, 1.905], [-11.43, 0.0, 1.905], [-7.62, 0.0, 1.905], [-3.81, 4.041, 3.81], [0.0, 4.041, 3.81], [-11.43, 4.041, 3.81], [-7.62, 4.041, 3.81], [-1.905, 2.694, 3.81], [-13.335, 2.694, 3.81], [-9.525, 2.694, 3.81], [-5.715, 2.694, 3.81], [-1.875, 1.337, 5.695], [-13.344, 1.372, 5.775], [-9.566, 1.326, 5.691], [-5.725, 1.322, 5.662], [0.041, -0.037, 5.769], [-11.49, -0.031, 5.758], [-7.654, 0.013, 5.692], [-3.786, 0.024, 5.691], [-7.652, 4.028, 7.58], [-3.814, 4.044, 7.578], [-5.723, 2.744, 7.472], [-1.874, 2.743, 7.546], [-9.58, 2.706, 7.551], [-11.473, 4.026, 7.698], [-15.213, 4.052, 7.727], [-13.353, 2.587, 7.82], [-5.737, 1.328, 9.313], [-1.955, 1.322, 9.38], [-7.638, 5.409, 9.446], [-9.55, 1.304, 9.417], [-3.835, 5.388, 9.477], [-11.531, 5.367, 9.631], [-15.212, 5.437, 9.68], [-13.331, 1.37, 9.802], [-5.742, 2.644, 11.109], [-9.324, 2.695, 11.161], [-2.062, 2.623, 11.189], [-7.499, 4.183, 11.442], [-4.01, 4.158, 11.458], [-0.563, 4.255, 11.628], [-11.118, 4.104, 11.661], [-12.267, 2.124, 12.876], [-9.032, 1.54, 13.156], [-5.778, 1.517, 13.114], [-14.675, 1.496, 13.213], [-2.575, 1.531, 13.171], [-5.752, 4.316, 13.644], [-2.558, 4.334, 13.709], [-8.894, 4.322, 13.748], [-14.742, 4.291, 13.923], [-11.836, 4.66, 14.077], [-10.418, 1.794, 15.223], [-13.298, 1.735, 15.345], [-7.337, 1.619, 15.082], [-4.199, 1.688, 15.091], [-1.068, 1.592, 15.188], [-4.199, 4.398, 16.393], [-7.224, 4.319, 16.429], [-1.152, 4.287, 16.557], [-10.261, 4.487, 16.618], [-13.346, 4.439, 16.736], [-11.816, 1.692, 17.935], [-14.865, 1.822, 17.911], [-2.692, 1.73, 17.834], [-5.749, 1.646, 17.753], [-8.788, 1.696, 17.8], [-11.764, 4.384, 19.493], [-14.851, 4.501, 19.513], [-2.639, 4.367, 19.609], [-5.675, 4.333, 19.388], [-8.741, 4.399, 19.385], [-13.362, 1.909, 20.656], [-1.108, 1.671, 20.583], [-4.242, 1.71, 20.49], [-7.312, 1.66, 20.507], [-10.327, 1.602, 20.744]]}}, {"contact_face": "(0001)", "contact_strains_percent": [-2.8, -4.7], "area_angstrom2": 82.1, "formula": "Hf69S56Zn46", "electron_barrier_eV": 0.72, "hole_barrier_eV": 2.64, "interface_energy_J_per_m2": -0.64, "rough_electron_barriers_at_the_semiconductors_upper_and_lower_faces_from_the_field_in_its_middle_eV": [1.0, 0.43], "k_mesh": [6, 2, 1], "largest_force_eV_per_angstrom": 0.114, "relaxation_settled": true, "thickest_mixed_layer_angstrom": 2.9, "contact_atoms": 69, "contact_atoms_over_3.6_angstrom_from_the_semiconductors": 44, "structure_from_the_learned_potential": {"lattice_angstrom": [[0.0, 5.388, 0.0], [-15.24, 0.0, 0.0], [-2.135, 0.514, 42.4]], "species": ["Hf", "Hf", "Hf", "Hf", "Hf", "Hf", "Hf", "Hf", "Hf", "Hf", "S", "S", "Hf", "Hf", "Hf", "Hf", "Hf", "Hf", "Hf", "Hf", "S", "S", "S", "S", "Hf", "S", "S", "Zn", "S", "S", "Zn", "Zn", "Zn", "Zn", "Zn", "Zn", "Zn", "S", "S", "S", "S", "S", "S", "S", "S", "Zn", "Zn", "Zn", "Zn", "S", "S", "S", "S", "Zn", "Zn", "Zn", "Zn", "S", "S", "S", "S", "Zn", "Zn", "Zn", "Zn", "S", "S", "S", "S", "Zn", "Zn", "Zn", "Zn", "S", "S", "S", "S", "Zn", "Zn", "Zn", "Zn", "S", "S", "S", "S", "Zn", "Zn", "Zn", "Zn", "S", "S", "S", "S", "Zn", "Zn", "Zn", "Zn", "S", "Zn", "S", "S", "Zn", "S", "Zn", "Zn", "Zn", "S", "S", "Zn", "Zn", "S", "Zn", "S", "Zn", "Zn", "S", "S", "S", "Hf", "S", "S", "S", "Hf", "Hf", "Hf", "Hf", "Hf", "Hf", "Hf", "Hf", "Hf", "Hf", "Hf", "Hf", "Hf", "Hf", "Hf", "Hf", "Hf", "Hf", "Hf", "Hf", "Hf", "Hf", "Hf", "Hf", "Hf", "Hf", "Hf", "Hf", "Hf", "Hf", "Hf", "Hf", "Hf", "Hf", "Hf", "Hf", "Hf", "Hf", "Hf", "Hf", "Hf", "Hf", "Hf", "Hf", "Hf", "Hf", "Hf", "Hf", "Hf"], "cartesian_positions_angstrom": [[-11.675, 2.866, -15.849], [-1.027, 5.45, -15.777], [-8.615, 2.675, -15.77], [-10.153, 5.367, -15.782], [-4.09, 5.36, -15.748], [-13.221, 5.556, -15.637], [-5.517, 2.522, -15.266], [-2.56, 2.78, -15.632], [-7.136, 5.311, -15.541], [-14.742, 2.817, -15.371], [-8.871, 1.086, -13.682], [-1.193, 1.545, -13.596], [-11.458, 1.271, -13.326], [-12.886, 3.92, -13.17], [-5.313, 4.48, -13.154], [-1.322, 4.148, -13.128], [-9.462, 3.793, -13.11], [-6.781, 1.684, -12.46], [-3.638, 1.701, -12.838], [-14.345, 1.491, -12.146], [-7.368, 4.161, -11.587], [-11.121, 4.89, -11.508], [-3.352, 4.164, -11.601], [-14.746, 4.3, -11.4], [-11.397, 2.543, -10.797], [-5.707, 1.405, -9.818], [-1.865, 1.436, -9.718], [-7.534, 5.376, -9.534], [-13.324, 1.416, -9.555], [-9.491, 1.455, -9.459], [-3.753, 5.446, -9.562], [-0.141, 5.38, -9.389], [-11.353, 5.441, -9.182], [-5.704, 2.667, -7.793], [-1.953, 2.651, -7.726], [-13.407, 2.722, -7.564], [-9.428, 2.725, -7.516], [-7.579, 4.08, -7.641], [-3.82, 4.054, -7.709], [-0.041, 4.039, -7.576], [-11.429, 3.985, -7.504], [-13.354, 1.336, -5.728], [-9.495, 1.328, -5.696], [-5.693, 1.39, -5.804], [-1.936, 1.366, -5.766], [-11.426, 0.043, -5.628], [-7.554, 0.008, -5.692], [-3.825, -0.025, -5.739], [-0.053, 0.017, -5.67], [-11.43, 4.041, -3.81], [-7.62, 4.041, -3.81], [-3.81, 4.041, -3.81], [0.0, 4.041, -3.81], [-9.525, 2.694, -3.81], [-5.715, 2.694, -3.81], [-1.905, 2.694, -3.81], [-13.335, 2.694, -3.81], [-9.525, 1.347, -1.905], [-5.715, 1.347, -1.905], [-1.905, 1.347, -1.905], [-13.335, 1.347, -1.905], [-7.62, 0.0, -1.905], [-3.81, 0.0, -1.905], [0.0, 0.0, -1.905], [-11.43, 0.0, -1.905], [-7.62, 4.041, 0.0], [-3.81, 4.041, 0.0], [0.0, 4.041, 0.0], [-11.43, 4.041, 0.0], [-5.715, 2.694, 0.0], [-1.905, 2.694, 0.0], [-13.335, 2.694, 0.0], [-9.525, 2.694, 0.0], [-5.715, 1.347, 1.905], [-1.905, 1.347, 1.905], [-13.335, 1.347, 1.905], [-9.525, 1.347, 1.905], [-3.81, 0.0, 1.905], [0.0, 0.0, 1.905], [-11.43, 0.0, 1.905], [-7.62, 0.0, 1.905], [-3.81, 4.041, 3.81], [0.0, 4.041, 3.81], [-11.43, 4.041, 3.81], [-7.62, 4.041, 3.81], [-1.905, 2.694, 3.81], [-13.335, 2.694, 3.81], [-9.525, 2.694, 3.81], [-5.715, 2.694, 3.81], [-1.902, 1.334, 5.755], [-13.346, 1.331, 5.677], [-9.531, 1.357, 5.7], [-5.7, 1.324, 5.694], [-0.002, -0.036, 5.742], [-11.442, -0.002, 5.731], [-7.63, 0.019, 5.699], [-3.784, -0.028, 5.732], [-0.003, 3.966, 7.659], [-9.547, 2.796, 7.517], [-3.8, 3.979, 7.666], [-7.614, 4.081, 7.637], [-5.741, 2.734, 7.514], [-11.433, 4.102, 7.688], [-13.28, 2.665, 7.574], [-1.895, 2.63, 7.691], [-15.094, 0.113, 9.36], [-9.499, 1.434, 9.384], [-5.721, 1.368, 9.394], [-3.901, 5.336, 9.513], [-7.65, 5.459, 9.501], [-13.311, 1.418, 9.453], [-11.448, 0.141, 9.584], [-1.931, 1.155, 9.638], [-5.988, 2.083, 11.532], [-9.407, 2.148, 11.544], [-7.607, 4.951, 11.869], [-4.11, 4.817, 11.936], [-10.959, 5.128, 11.971], [-1.841, 0.617, 12.172], [-14.602, 5.346, 12.165], [-12.651, 2.469, 12.277], [-0.961, 2.883, 12.346], [-9.3, 4.106, 13.63], [-6.059, 3.945, 13.658], [-12.627, 4.379, 13.76], [-2.956, 3.376, 13.808], [-7.696, 1.373, 13.759], [-4.658, 1.199, 13.825], [-10.952, 1.557, 13.828], [-14.359, 1.757, 13.91], [-0.387, 4.44, 14.362], [-2.885, 0.433, 15.943], [-7.739, 3.238, 16.196], [-10.834, 3.38, 16.232], [-9.302, 0.583, 16.238], [-4.647, 3.163, 16.318], [-12.422, 0.666, 16.304], [-6.183, 0.457, 16.298], [-13.821, 3.33, 16.492], [-0.081, 0.664, 16.725], [-1.652, 3.264, 16.676], [-3.223, 4.231, 19.0], [-1.703, 1.496, 19.071], [-6.243, 4.161, 18.935], [-4.697, 1.488, 18.942], [-9.245, 4.205, 18.89], [-7.735, 1.502, 18.891], [-12.286, 4.242, 18.979], [-10.778, 1.533, 18.909], [-0.12, 4.18, 19.155], [-13.817, 1.532, 19.085], [-3.189, 0.57, 21.574], [-1.665, 3.275, 21.647], [-6.231, 0.554, 21.52], [-4.711, 3.255, 21.549], [-9.25, 0.552, 21.51], [-7.74, 3.239, 21.546], [-12.282, 0.594, 21.536], [-10.755, 3.26, 21.503], [-0.134, 0.604, 21.638], [-13.824, 3.301, 21.601], [-3.188, 4.185, 24.164], [-1.636, 1.561, 24.228], [-6.226, 4.189, 24.144], [-4.723, 1.506, 24.13], [-9.217, 4.222, 24.15], [-7.765, 1.525, 24.179], [-12.262, 4.19, 24.066], [-10.75, 1.491, 24.117], [-0.161, 4.237, 24.193], [-13.809, 1.482, 24.116]]}, "structure_relaxed_in_r2scan": {"lattice_angstrom": [[0.0, 5.388, 0.0], [-15.24, 0.0, 0.0], [-2.083, 0.613, 42.464]], "species": ["Hf", "Hf", "Hf", "Hf", "Hf", "Hf", "Hf", "Hf", "Hf", "Hf", "S", "S", "Hf", "Hf", "Hf", "Hf", "Hf", "Hf", "Hf", "Hf", "S", "S", "S", "S", "Hf", "S", "S", "Zn", "S", "S", "Zn", "Zn", "Zn", "Zn", "Zn", "Zn", "Zn", "S", "S", "S", "S", "S", "S", "S", "S", "Zn", "Zn", "Zn", "Zn", "S", "S", "S", "S", "Zn", "Zn", "Zn", "Zn", "S", "S", "S", "S", "Zn", "Zn", "Zn", "Zn", "S", "S", "S", "S", "Zn", "Zn", "Zn", "Zn", "S", "S", "S", "S", "Zn", "Zn", "Zn", "Zn", "S", "S", "S", "S", "Zn", "Zn", "Zn", "Zn", "S", "S", "S", "S", "Zn", "Zn", "Zn", "Zn", "S", "Zn", "S", "S", "Zn", "S", "Zn", "Zn", "Zn", "S", "S", "Zn", "Zn", "S", "Zn", "S", "Zn", "Zn", "S", "S", "S", "Hf", "S", "S", "S", "Hf", "Hf", "Hf", "Hf", "Hf", "Hf", "Hf", "Hf", "Hf", "Hf", "Hf", "Hf", "Hf", "Hf", "Hf", "Hf", "Hf", "Hf", "Hf", "Hf", "Hf", "Hf", "Hf", "Hf", "Hf", "Hf", "Hf", "Hf", "Hf", "Hf", "Hf", "Hf", "Hf", "Hf", "Hf", "Hf", "Hf", "Hf", "Hf", "Hf", "Hf", "Hf", "Hf", "Hf", "Hf", "Hf", "Hf", "Hf", "Hf"], "cartesian_positions_angstrom": [[-11.759, 2.775, -15.9], [-1.076, 5.366, -15.767], [-8.698, 2.597, -15.889], [-10.248, 5.278, -15.88], [-4.153, 5.238, -15.838], [-13.28, 5.441, -15.759], [-5.616, 2.496, -15.609], [-2.62, 2.661, -15.709], [-7.187, 5.235, -15.638], [-14.782, 2.723, -15.387], [-8.872, 1.021, -13.8], [-1.289, 1.49, -13.63], [-11.458, 1.238, -13.38], [-12.969, 3.954, -13.213], [-5.397, 4.249, -13.242], [-1.439, 4.026, -13.123], [-9.435, 3.733, -13.184], [-6.881, 1.56, -12.361], [-3.917, 1.375, -13.176], [-14.412, 1.551, -12.17], [-7.425, 4.116, -11.566], [-11.134, 4.84, -11.577], [-3.441, 4.479, -11.656], [-14.835, 4.265, -11.438], [-11.378, 2.508, -10.876], [-5.745, 1.384, -9.795], [-1.803, 1.468, -9.674], [-7.531, 5.31, -9.522], [-13.3, 1.385, -9.55], [-9.485, 1.406, -9.454], [-3.725, 5.52, -9.578], [-0.115, 5.361, -9.415], [-11.345, 5.35, -9.264], [-5.7, 2.659, -7.81], [-1.921, 2.66, -7.712], [-13.382, 2.701, -7.594], [-9.446, 2.688, -7.538], [-7.587, 4.047, -7.609], [-3.81, 4.06, -7.724], [-0.009, 4.038, -7.565], [-11.416, 3.977, -7.493], [-13.344, 1.341, -5.713], [-9.494, 1.323, -5.679], [-5.685, 1.388, -5.788], [-1.93, 1.364, -5.741], [-11.426, 0.039, -5.649], [-7.549, 0.012, -5.702], [-3.819, -0.033, -5.761], [-0.039, 0.024, -5.682], [-11.43, 4.041, -3.81], [-7.62, 4.041, -3.81], [-3.81, 4.041, -3.81], [0.0, 4.041, -3.81], [-9.525, 2.694, -3.81], [-5.715, 2.694, -3.81], [-1.905, 2.694, -3.81], [-13.335, 2.694, -3.81], [-9.525, 1.347, -1.905], [-5.715, 1.347, -1.905], [-1.905, 1.347, -1.905], [-13.335, 1.347, -1.905], [-7.62, 0.0, -1.905], [-3.81, 0.0, -1.905], [0.0, 0.0, -1.905], [-11.43, 0.0, -1.905], [-7.62, 4.041, 0.0], [-3.81, 4.041, 0.0], [0.0, 4.041, 0.0], [-11.43, 4.041, 0.0], [-5.715, 2.694, 0.0], [-1.905, 2.694, 0.0], [-13.335, 2.694, 0.0], [-9.525, 2.694, 0.0], [-5.715, 1.347, 1.905], [-1.905, 1.347, 1.905], [-13.335, 1.347, 1.905], [-9.525, 1.347, 1.905], [-3.81, 0.0, 1.905], [0.0, 0.0, 1.905], [-11.43, 0.0, 1.905], [-7.62, 0.0, 1.905], [-3.81, 4.041, 3.81], [0.0, 4.041, 3.81], [-11.43, 4.041, 3.81], [-7.62, 4.041, 3.81], [-1.905, 2.694, 3.81], [-13.335, 2.694, 3.81], [-9.525, 2.694, 3.81], [-5.715, 2.694, 3.81], [-1.896, 1.338, 5.746], [-13.347, 1.327, 5.662], [-9.527, 1.356, 5.687], [-5.694, 1.325, 5.683], [-0.001, -0.041, 5.767], [-11.441, 0.002, 5.739], [-7.625, 0.025, 5.706], [-3.777, -0.024, 5.746], [0.005, 3.972, 7.675], [-9.541, 2.796, 7.514], [-3.795, 3.978, 7.658], [-7.605, 4.08, 7.62], [-5.734, 2.729, 7.519], [-11.427, 4.093, 7.666], [-13.278, 2.666, 7.566], [-1.878, 2.629, 7.706], [-15.082, 0.069, 9.47], [-9.497, 1.427, 9.351], [-5.719, 1.377, 9.388], [-3.911, 5.334, 9.526], [-7.645, 5.458, 9.495], [-13.305, 1.398, 9.412], [-11.446, 0.131, 9.595], [-1.929, 1.139, 9.587], [-5.883, 2.135, 11.536], [-9.399, 2.129, 11.521], [-7.622, 4.947, 11.828], [-4.112, 4.851, 11.926], [-10.954, 5.11, 11.934], [-1.865, 0.666, 12.145], [-14.628, 5.345, 12.12], [-12.627, 2.474, 12.219], [-0.979, 2.898, 12.333], [-9.304, 4.092, 13.638], [-6.062, 3.967, 13.654], [-12.612, 4.346, 13.766], [-2.966, 3.389, 13.79], [-7.68, 1.372, 13.729], [-4.653, 1.228, 13.859], [-10.961, 1.552, 13.805], [-14.356, 1.773, 13.862], [-0.417, 4.451, 14.344], [-2.974, 0.426, 16.141], [-7.73, 3.239, 16.152], [-10.835, 3.382, 16.227], [-9.283, 0.578, 16.198], [-4.685, 3.18, 16.311], [-12.428, 0.662, 16.27], [-6.2, 0.477, 16.31], [-13.813, 3.312, 16.468], [-0.071, 0.682, 16.666], [-1.668, 3.228, 16.673], [-3.245, 4.203, 18.988], [-1.7, 1.465, 19.05], [-6.257, 4.137, 18.911], [-4.689, 1.471, 18.936], [-9.268, 4.185, 18.878], [-7.758, 1.482, 18.882], [-12.316, 4.221, 18.972], [-10.802, 1.513, 18.907], [-0.143, 4.183, 19.134], [-13.839, 1.521, 19.061], [-3.197, 0.566, 21.582], [-1.692, 3.265, 21.651], [-6.24, 0.549, 21.511], [-4.726, 3.252, 21.558], [-9.272, 0.548, 21.489], [-7.762, 3.239, 21.506], [-12.307, 0.589, 21.506], [-10.776, 3.255, 21.489], [-0.154, 0.595, 21.627], [-13.851, 3.292, 21.575], [-3.194, 4.201, 24.203], [-1.664, 1.574, 24.259], [-6.232, 4.144, 24.131], [-4.715, 1.502, 24.132], [-9.238, 4.213, 24.145], [-7.782, 1.487, 24.16], [-12.309, 4.196, 24.062], [-10.786, 1.469, 24.116], [-0.194, 4.241, 24.217], [-13.844, 1.49, 24.127]]}}, {"contact_face": "(10-11)", "contact_strains_percent": [-4.7, -6.4], "area_angstrom2": 82.1, "formula": "Hf60S61Zn53", "electron_barrier_eV": 0.93, "hole_barrier_eV": 2.43, "interface_energy_J_per_m2": -0.97, "rough_electron_barriers_at_the_semiconductors_upper_and_lower_faces_from_the_field_in_its_middle_eV": [0.76, 1.09], "k_mesh": [4, 4, 1], "largest_force_eV_per_angstrom": 0.052, "relaxation_settled": true, "thickest_mixed_layer_angstrom": 4.1, "contact_atoms": 60, "contact_atoms_over_3.6_angstrom_from_the_semiconductors": 25, "structure_from_the_learned_potential": {"lattice_angstrom": [[7.62, 5.388, 0.0], [-7.62, 5.388, 0.0], [1.409, 2.542, 42.298]], "species": ["Hf", "Hf", "Hf", "Hf", "Hf", "Hf", "Hf", "Hf", "Hf", "Hf", "Hf", "Hf", "Zn", "Hf", "Hf", "S", "Hf", "Hf", "S", "Zn", "Zn", "S", "Hf", "S", "S", "Hf", "S", "Hf", "Zn", "Zn", "S", "S", "Hf", "S", "S", "S", "Zn", "S", "S", "Zn", "Zn", "Zn", "Zn", "Zn", "Zn", "S", "Zn", "S", "S", "S", "S", "S", "S", "S", "Zn", "Zn", "Zn", "Zn", "S", "S", "S", "S", "Zn", "Zn", "Zn", "Zn", "S", "S", "S", "S", "Zn", "Zn", "Zn", "Zn", "S", "S", "S", "S", "Zn", "Zn", "Zn", "Zn", "S", "S", "S", "S", "Zn", "Zn", "Zn", "Zn", "S", "S", "S", "S", "Zn", "Zn", "Zn", "Zn", "S", "S", "S", "S", "Zn", "Zn", "Zn", "Zn", "S", "S", "S", "Zn", "Zn", "Zn", "S", "Zn", "Zn", "Zn", "Zn", "S", "S", "Zn", "S", "S", "S", "S", "S", "Hf", "Zn", "Zn", "Zn", "S", "Zn", "Hf", "S", "Hf", "S", "Hf", "Hf", "Hf", "Hf", "Hf", "Hf", "Hf", "S", "S", "Hf", "Hf", "Hf", "Hf", "Hf", "Hf", "Hf", "Hf", "Hf", "Hf", "Hf", "Hf", "Hf", "Hf", "Hf", "Hf", "Hf", "Hf", "Hf", "Hf", "Hf", "Hf", "Hf", "Hf", "Hf", "Hf", "Hf", "Hf", "Hf", "Hf"], "cartesian_positions_angstrom": [[-1.118, 1.079, -18.141], [0.326, 6.347, -17.892], [3.507, 7.086, -17.92], [-5.778, 6.571, -17.772], [-2.707, 6.889, -17.735], [0.432, 9.245, -17.78], [-1.355, 3.849, -17.738], [2.09, 4.101, -17.774], [4.977, 4.479, -16.663], [-4.396, 4.42, -16.262], [-0.126, 0.274, -15.504], [-0.922, 7.864, -15.372], [-1.769, 5.158, -15.463], [2.082, 6.626, -15.353], [-2.547, 2.184, -15.276], [2.848, 4.272, -15.336], [-4.173, 7.297, -15.024], [0.494, 3.343, -14.942], [1.305, 9.054, -14.752], [-0.038, 5.727, -13.699], [-3.438, 4.666, -13.674], [-0.815, 1.612, -13.358], [5.409, 4.816, -13.255], [-2.24, 7.575, -13.277], [3.614, 6.709, -13.238], [-6.188, 5.627, -13.016], [1.956, 2.722, -12.842], [2.023, 5.205, -11.992], [0.488, 7.542, -12.023], [-0.511, 3.944, -11.925], [-0.195, 9.692, -11.578], [-4.231, 4.618, -11.515], [-3.845, 7.17, -11.422], [4.157, 4.25, -11.031], [1.879, 6.621, -9.768], [-1.815, 1.642, -9.637], [-0.075, 5.126, -9.744], [-1.976, 6.678, -9.626], [-5.622, 6.847, -9.484], [7.571, 5.57, -9.532], [4.015, 5.712, -9.205], [-3.846, 5.317, -9.221], [1.825, 8.026, -7.691], [-1.916, 8.077, -7.697], [-1.808, 2.68, -7.606], [-0.006, 9.441, -7.738], [1.925, 2.799, -7.574], [0.015, 4.112, -7.633], [3.85, 4.106, -7.558], [-3.834, 3.893, -7.523], [1.892, 6.742, -5.749], [-1.921, 6.753, -5.755], [-1.868, 1.342, -5.705], [1.903, 1.359, -5.733], [-3.823, 5.394, -5.693], [0.019, -0.036, -5.745], [-0.017, 5.406, -5.7], [3.827, 5.426, -5.656], [-3.81, 4.041, -3.81], [0.0, 9.429, -3.81], [0.0, 4.041, -3.81], [3.81, 4.041, -3.81], [-1.905, 8.082, -3.81], [1.905, 2.694, -3.81], [1.905, 8.082, -3.81], [-1.905, 2.694, -3.81], [-1.905, 6.735, -1.905], [1.905, 1.347, -1.905], [1.905, 6.735, -1.905], [-1.905, 1.347, -1.905], [0.0, 0.0, -1.905], [3.81, 5.388, -1.905], [-3.81, 5.388, -1.905], [0.0, 5.388, -1.905], [0.0, 9.429, 0.0], [3.81, 4.041, 0.0], [-3.81, 4.041, 0.0], [0.0, 4.041, 0.0], [1.905, 2.694, 0.0], [-1.905, 2.694, 0.0], [-1.905, 8.082, 0.0], [1.905, 8.082, 0.0], [1.905, 1.347, 1.905], [-1.905, 1.347, 1.905], [-1.905, 6.735, 1.905], [1.905, 6.735, 1.905], [3.81, 5.388, 1.905], [0.0, 5.388, 1.905], [-7.62, 5.388, 1.905], [-3.81, 5.388, 1.905], [3.81, 4.041, 3.81], [0.0, 4.041, 3.81], [0.0, 9.429, 3.81], [-3.81, 4.041, 3.81], [-1.905, 2.694, 3.81], [1.905, 8.082, 3.81], [1.905, 2.694, 3.81], [-1.905, 8.082, 3.81], [-1.891, 1.324, 5.716], [1.895, 6.734, 5.724], [1.899, 1.345, 5.73], [-1.903, 6.771, 5.772], [-0.015, 5.403, 5.692], [-3.804, 5.413, 5.669], [3.814, 5.392, 5.692], [0.004, -0.032, 5.744], [-3.824, 3.988, 7.51], [-0.016, 4.027, 7.581], [3.842, 4.07, 7.622], [1.926, 2.763, 7.577], [-1.903, 2.69, 7.59], [1.866, 8.066, 7.626], [-0.012, 9.455, 7.768], [-1.901, 8.06, 7.729], [-3.84, 5.376, 9.314], [3.833, 5.493, 9.441], [0.042, 0.244, 9.516], [-5.611, 6.838, 9.493], [1.762, 6.666, 9.535], [-0.035, 5.177, 9.568], [5.701, 6.85, 9.577], [-1.904, 6.62, 9.656], [-4.554, 3.978, 11.011], [4.039, 4.145, 11.333], [0.228, 3.718, 11.428], [0.946, 8.121, 11.509], [-1.936, 7.777, 11.736], [2.114, 2.042, 11.793], [-1.686, 2.054, 11.922], [0.103, 10.504, 11.976], [3.514, 7.568, 12.453], [2.253, 4.756, 12.957], [0.347, 6.336, 13.107], [-5.208, 4.755, 13.357], [-2.884, 5.795, 13.346], [5.525, 4.619, 13.45], [-0.971, 4.225, 13.691], [0.251, 1.328, 14.201], [-4.412, 7.484, 14.528], [-1.297, 7.425, 14.66], [4.952, 7.231, 14.62], [1.879, 7.579, 14.723], [0.211, 9.592, 14.958], [1.122, 3.661, 15.014], [3.37, 4.94, 15.813], [-2.865, 4.963, 15.955], [-5.663, 5.251, 16.651], [6.21, 5.257, 16.725], [0.231, 5.441, 16.742], [-1.093, 2.766, 16.889], [-2.834, 7.82, 17.14], [3.399, 7.774, 17.213], [1.824, 2.709, 17.294], [0.276, 8.246, 17.302], [-4.273, 6.603, 19.456], [0.295, 0.946, 19.142], [-1.197, 6.474, 19.317], [1.72, 6.447, 19.364], [5.037, 6.614, 19.456], [3.427, 4.169, 19.211], [0.221, 3.836, 19.615], [-1.325, 9.299, 19.707], [1.845, 9.334, 19.595], [-2.755, 4.117, 19.12], [-2.72, 7.59, 22.492], [1.901, 2.496, 21.764], [0.238, 7.848, 21.88], [3.358, 7.828, 21.688], [-1.415, 2.246, 22.284], [4.71, 5.103, 22.072], [1.786, 5.377, 22.2], [0.285, 10.705, 22.102], [-4.361, 5.252, 22.09], [-1.228, 5.154, 21.928]]}, "structure_relaxed_in_r2scan": {"lattice_angstrom": [[7.62, 5.388, 0.0], [-7.62, 5.388, 0.0], [1.425, 2.475, 42.362]], "species": ["Hf", "Hf", "Hf", "Hf", "Hf", "Hf", "Hf", "Hf", "Hf", "Hf", "Hf", "Hf", "Zn", "Hf", "Hf", "S", "Hf", "Hf", "S", "Zn", "Zn", "S", "Hf", "S", "S", "Hf", "S", "Hf", "Zn", "Zn", "S", "S", "Hf", "S", "S", "S", "Zn", "S", "S", "Zn", "Zn", "Zn", "Zn", "Zn", "Zn", "S", "Zn", "S", "S", "S", "S", "S", "S", "S", "Zn", "Zn", "Zn", "Zn", "S", "S", "S", "S", "Zn", "Zn", "Zn", "Zn", "S", "S", "S", "S", "Zn", "Zn", "Zn", "Zn", "S", "S", "S", "S", "Zn", "Zn", "Zn", "Zn", "S", "S", "S", "S", "Zn", "Zn", "Zn", "Zn", "S", "S", "S", "S", "Zn", "Zn", "Zn", "Zn", "S", "S", "S", "S", "Zn", "Zn", "Zn", "Zn", "S", "S", "S", "Zn", "Zn", "Zn", "S", "Zn", "Zn", "Zn", "Zn", "S", "S", "Zn", "S", "S", "S", "S", "S", "Hf", "Zn", "Zn", "Zn", "S", "Zn", "Hf", "S", "Hf", "S", "Hf", "Hf", "Hf", "Hf", "Hf", "Hf", "Hf", "S", "S", "Hf", "Hf", "Hf", "Hf", "Hf", "Hf", "Hf", "Hf", "Hf", "Hf", "Hf", "Hf", "Hf", "Hf", "Hf", "Hf", "Hf", "Hf", "Hf", "Hf", "Hf", "Hf", "Hf", "Hf", "Hf", "Hf", "Hf", "Hf", "Hf", "Hf"], "cartesian_positions_angstrom": [[-1.139, 1.117, -18.121], [0.262, 6.332, -17.941], [3.453, 7.081, -17.953], [-5.786, 6.554, -17.825], [-2.74, 6.911, -17.77], [0.412, 9.225, -17.833], [-1.39, 3.853, -17.827], [2.037, 4.071, -17.824], [4.934, 4.542, -16.685], [-4.422, 4.462, -16.292], [-0.13, 0.283, -15.499], [-0.945, 7.928, -15.416], [-1.764, 5.176, -15.528], [1.997, 6.655, -15.384], [-2.561, 2.239, -15.282], [2.804, 4.313, -15.436], [-4.162, 7.357, -15.008], [0.471, 3.444, -14.903], [1.302, 9.063, -14.781], [-0.091, 5.869, -13.65], [-3.444, 4.648, -13.711], [-0.799, 1.672, -13.352], [5.469, 4.857, -13.184], [-2.187, 7.597, -13.284], [3.6, 6.646, -13.302], [-6.187, 5.659, -13.063], [2.009, 2.705, -12.874], [2.001, 5.209, -12.037], [0.514, 7.528, -11.785], [-0.54, 3.993, -12.015], [-0.135, 9.724, -11.529], [-4.162, 4.61, -11.534], [-3.826, 7.152, -11.471], [4.14, 4.231, -11.024], [1.882, 6.605, -9.704], [-1.809, 1.62, -9.591], [-0.05, 5.01, -9.78], [-1.945, 6.652, -9.618], [-5.606, 6.816, -9.486], [7.594, 5.575, -9.496], [4.018, 5.683, -9.208], [-3.825, 5.299, -9.226], [1.837, 8.01, -7.71], [-1.906, 8.051, -7.726], [-1.799, 2.677, -7.588], [0.002, 9.427, -7.708], [1.934, 2.78, -7.603], [0.026, 4.095, -7.612], [3.86, 4.082, -7.54], [-3.825, 3.895, -7.505], [1.899, 6.743, -5.737], [-1.914, 6.751, -5.748], [-1.866, 1.333, -5.687], [1.903, 1.356, -5.727], [-3.819, 5.401, -5.699], [0.022, -0.038, -5.748], [-0.009, 5.41, -5.708], [3.826, 5.423, -5.665], [-3.81, 4.041, -3.81], [0.0, 9.429, -3.81], [0.0, 4.041, -3.81], [3.81, 4.041, -3.81], [-1.905, 8.082, -3.81], [1.905, 2.694, -3.81], [1.905, 8.082, -3.81], [-1.905, 2.694, -3.81], [-1.905, 6.735, -1.905], [1.905, 1.347, -1.905], [1.905, 6.735, -1.905], [-1.905, 1.347, -1.905], [0.0, 0.0, -1.905], [3.81, 5.388, -1.905], [-3.81, 5.388, -1.905], [0.0, 5.388, -1.905], [0.0, 9.429, 0.0], [3.81, 4.041, 0.0], [-3.81, 4.041, 0.0], [0.0, 4.041, 0.0], [1.905, 2.694, 0.0], [-1.905, 2.694, 0.0], [-1.905, 8.082, 0.0], [1.905, 8.082, 0.0], [1.905, 1.347, 1.905], [-1.905, 1.347, 1.905], [-1.905, 6.735, 1.905], [1.905, 6.735, 1.905], [3.81, 5.388, 1.905], [0.0, 5.388, 1.905], [-7.62, 5.388, 1.905], [-3.81, 5.388, 1.905], [3.81, 4.041, 3.81], [0.0, 4.041, 3.81], [0.0, 9.429, 3.81], [-3.81, 4.041, 3.81], [-1.905, 2.694, 3.81], [1.905, 8.082, 3.81], [1.905, 2.694, 3.81], [-1.905, 8.082, 3.81], [-1.893, 1.335, 5.715], [1.897, 6.739, 5.709], [1.899, 1.35, 5.721], [-1.903, 6.777, 5.766], [-0.016, 5.414, 5.689], [-3.803, 5.422, 5.673], [3.818, 5.401, 5.691], [0.002, -0.024, 5.752], [-3.823, 4.003, 7.508], [-0.018, 4.028, 7.553], [3.847, 4.074, 7.598], [1.927, 2.771, 7.583], [-1.906, 2.695, 7.608], [1.863, 8.084, 7.613], [-0.013, 9.471, 7.765], [-1.898, 8.069, 7.74], [-3.856, 5.392, 9.332], [3.854, 5.499, 9.437], [0.041, 0.25, 9.546], [-5.622, 6.854, 9.483], [1.787, 6.665, 9.474], [-0.03, 5.191, 9.539], [5.706, 6.874, 9.597], [-1.891, 6.639, 9.658], [-4.512, 3.967, 11.021], [4.035, 4.118, 11.288], [0.249, 3.769, 11.38], [0.977, 8.079, 11.48], [-1.987, 7.749, 11.764], [2.072, 2.08, 11.793], [-1.646, 2.063, 11.967], [0.092, 10.457, 11.967], [3.491, 7.451, 12.388], [2.281, 4.797, 12.953], [0.367, 6.371, 13.128], [-5.189, 4.773, 13.347], [-2.852, 5.767, 13.375], [5.486, 4.625, 13.454], [-0.93, 4.243, 13.67], [0.238, 1.324, 14.196], [-4.441, 7.448, 14.514], [-1.311, 7.432, 14.657], [4.969, 7.232, 14.608], [1.904, 7.59, 14.69], [0.235, 9.579, 14.937], [1.146, 3.705, 14.992], [3.393, 4.918, 15.773], [-2.882, 4.987, 15.937], [-5.706, 5.26, 16.715], [6.232, 5.261, 16.737], [0.234, 5.411, 16.844], [-1.127, 2.774, 16.888], [-2.818, 7.835, 17.137], [3.388, 7.752, 17.194], [1.829, 2.708, 17.259], [0.303, 8.215, 17.277], [-4.251, 6.628, 19.502], [0.285, 0.959, 19.168], [-1.182, 6.478, 19.319], [1.731, 6.459, 19.376], [5.047, 6.636, 19.457], [3.414, 4.181, 19.191], [0.228, 3.845, 19.633], [-1.329, 9.306, 19.725], [1.846, 9.344, 19.641], [-2.77, 4.135, 19.079], [-2.745, 7.538, 22.488], [1.879, 2.42, 21.815], [0.225, 7.784, 21.875], [3.38, 7.761, 21.692], [-1.376, 2.196, 22.334], [4.716, 5.066, 22.081], [1.786, 5.284, 22.207], [0.271, 10.639, 22.12], [-4.385, 5.193, 22.123], [-1.262, 5.104, 21.946]]}}, {"contact_face": "(0001)", "contact_strains_percent": [-0.8, -2.8], "area_angstrom2": 102.6, "formula": "Hf72S68Zn58", "electron_barrier_eV": 0.96, "hole_barrier_eV": 2.4, "interface_energy_J_per_m2": -0.39, "rough_electron_barriers_at_the_semiconductors_upper_and_lower_faces_from_the_field_in_its_middle_eV": [1.51, 0.41], "k_mesh": [6, 2, 1], "largest_force_eV_per_angstrom": 0.085, "relaxation_settled": true, "thickest_mixed_layer_angstrom": 0.0, "contact_atoms": 72, "contact_atoms_over_3.6_angstrom_from_the_semiconductors": 48, "structure_from_the_learned_potential": {"lattice_angstrom": [[0.0, 5.388, 0.0], [-19.049, 0.0, 0.0], [-2.912, -1.335, 39.719]], "species": ["Hf", "Hf", "Hf", "Hf", "Hf", "Hf", "Hf", "Hf", "Hf", "Hf", "Hf", "Hf", "Hf", "Hf", "Hf", "Hf", "Hf", "Hf", "Hf", "Hf", "Hf", "Hf", "Hf", "Hf", "S", "S", "S", "S", "S", "S", "S", "S", "S", "Zn", "S", "S", "Zn", "Zn", "Zn", "Zn", "Zn", "Zn", "Zn", "Zn", "Zn", "S", "S", "S", "S", "S", "S", "S", "S", "S", "S", "Zn", "Zn", "Zn", "Zn", "Zn", "S", "S", "S", "S", "S", "Zn", "Zn", "Zn", "Zn", "Zn", "S", "S", "S", "S", "S", "Zn", "Zn", "Zn", "Zn", "Zn", "S", "S", "S", "S", "S", "Zn", "Zn", "Zn", "Zn", "Zn", "S", "S", "S", "S", "S", "Zn", "Zn", "Zn", "Zn", "Zn", "S", "S", "S", "S", "S", "Zn", "Zn", "Zn", "Zn", "Zn", "S", "S", "S", "S", "S", "Zn", "Zn", "Zn", "Zn", "Zn", "S", "S", "Zn", "S", "S", "Zn", "S", "Zn", "Zn", "Zn", "Zn", "S", "Zn", "Zn", "S", "S", "S", "Zn", "S", "Zn", "Zn", "Zn", "Zn", "S", "S", "S", "S", "S", "S", "S", "Hf", "Hf", "Hf", "Hf", "Hf", "Hf", "Hf", "Hf", "Hf", "Hf", "Hf", "Hf", "Hf", "Hf", "Hf", "Hf", "Hf", "Hf", "Hf", "Hf", "Hf", "Hf", "Hf", "Hf", "Hf", "Hf", "Hf", "Hf", "Hf", "Hf", "Hf", "Hf", "Hf", "Hf", "Hf", "Hf", "Hf", "Hf", "Hf", "Hf", "Hf", "Hf", "Hf", "Hf", "Hf", "Hf", "Hf", "Hf"], "cartesian_positions_angstrom": [[-9.214, 4.302, -15.887], [-6.006, 4.312, -15.891], [-2.823, 4.33, -15.855], [-18.712, 4.324, -15.833], [-12.401, 4.308, -15.848], [-15.566, 4.312, -15.83], [-7.612, 1.577, -14.886], [-4.428, 1.601, -14.831], [-10.798, 1.584, -14.835], [-1.24, 1.608, -14.738], [-13.99, 1.599, -14.745], [-17.14, 1.611, -14.678], [-7.606, 4.256, -13.311], [-10.768, 4.274, -13.275], [-4.447, 4.289, -13.277], [-1.259, 4.3, -13.23], [-13.962, 4.292, -13.228], [-17.136, 4.302, -13.211], [-6.041, 1.536, -12.104], [-9.181, 1.53, -12.107], [-2.84, 1.577, -12.079], [-12.382, 1.567, -12.083], [-15.533, 1.576, -11.921], [-18.736, 1.579, -11.921], [-9.171, 4.109, -11.365], [-6.05, 4.11, -11.365], [-2.896, 4.189, -11.318], [-12.328, 4.185, -11.319], [-18.741, 4.175, -11.278], [-15.536, 4.172, -11.279], [-1.709, 1.459, -9.676], [-13.521, 1.457, -9.679], [-17.138, 1.475, -9.67], [-7.613, 5.3, -9.667], [-5.59, 1.319, -9.554], [-9.644, 1.32, -9.556], [-11.567, 5.384, -9.414], [-3.658, 5.389, -9.413], [-15.308, 5.379, -9.302], [-18.967, 5.382, -9.302], [-5.71, 2.71, -7.67], [-9.526, 2.709, -7.671], [-1.88, 2.706, -7.655], [-13.355, 2.703, -7.656], [-17.142, 2.706, -7.635], [-7.618, 4.041, -7.708], [-11.464, 4.028, -7.596], [-3.771, 4.029, -7.597], [-15.255, 4.036, -7.517], [-19.028, 4.037, -7.517], [-13.33, 1.358, -5.759], [-9.517, 1.359, -5.764], [-5.72, 1.359, -5.764], [-1.907, 1.358, -5.76], [-17.143, 1.359, -5.748], [-11.416, 0.011, -5.682], [-7.618, -0.016, -5.733], [-3.82, 0.012, -5.681], [-0.004, 0.037, -5.636], [-15.232, 0.036, -5.636], [-11.43, 4.041, -3.81], [-7.62, 4.041, -3.81], [-3.81, 4.041, -3.81], [0.0, 4.041, -3.81], [-15.24, 4.041, -3.81], [-9.525, 2.694, -3.81], [-5.715, 2.694, -3.81], [-1.905, 2.694, -3.81], [-17.144, 2.694, -3.81], [-13.335, 2.694, -3.81], [-9.525, 1.347, -1.905], [-5.715, 1.347, -1.905], [-1.905, 1.347, -1.905], [-17.144, 1.347, -1.905], [-13.335, 1.347, -1.905], [-7.62, 0.0, -1.905], [-3.81, 0.0, -1.905], [0.0, 0.0, -1.905], [-15.24, 0.0, -1.905], [-11.43, 0.0, -1.905], [-7.62, 4.041, 0.0], [-3.81, 4.041, 0.0], [0.0, 4.041, 0.0], [-15.24, 4.041, 0.0], [-11.43, 4.041, 0.0], [-5.715, 2.694, 0.0], [-1.905, 2.694, 0.0], [-17.144, 2.694, 0.0], [-13.335, 2.694, 0.0], [-9.525, 2.694, 0.0], [-5.715, 1.347, 1.905], [-1.905, 1.347, 1.905], [-17.144, 1.347, 1.905], [-13.335, 1.347, 1.905], [-9.525, 1.347, 1.905], [-3.81, 0.0, 1.905], [0.0, 0.0, 1.905], [-15.24, 0.0, 1.905], [-11.43, 0.0, 1.905], [-7.62, 0.0, 1.905], [-3.81, 4.041, 3.81], [0.0, 4.041, 3.81], [-15.24, 4.041, 3.81], [-11.43, 4.041, 3.81], [-7.62, 4.041, 3.81], [-1.905, 2.694, 3.81], [-17.144, 2.694, 3.81], [-13.335, 2.694, 3.81], [-9.525, 2.694, 3.81], [-5.715, 2.694, 3.81], [-1.907, 1.326, 5.671], [-17.147, 1.348, 5.711], [-13.332, 1.351, 5.714], [-9.527, 1.327, 5.672], [-5.716, 1.32, 5.7], [-0.013, -0.014, 5.744], [-15.237, 0.015, 5.714], [-11.42, -0.015, 5.747], [-7.623, -0.027, 5.749], [-3.809, -0.028, 5.75], [-3.803, 3.986, 7.654], [-7.634, 3.985, 7.651], [-17.158, 2.765, 7.547], [-15.237, 4.085, 7.665], [-11.43, 4.056, 7.692], [-13.319, 2.756, 7.561], [-0.002, 4.057, 7.687], [-5.718, 2.696, 7.574], [-9.543, 2.637, 7.59], [-1.893, 2.638, 7.59], [-3.744, 5.368, 9.532], [-5.718, 1.222, 9.404], [-15.239, 0.122, 9.492], [-7.69, 5.361, 9.53], [-9.518, 1.307, 9.425], [-17.15, 1.43, 9.46], [-1.91, 1.31, 9.426], [-11.384, 5.465, 9.582], [-13.321, 1.422, 9.48], [-19.085, 5.474, 9.567], [-16.953, 2.337, 11.55], [-13.569, 2.33, 11.563], [-5.728, 1.739, 11.575], [-15.248, 4.871, 11.832], [-18.856, 4.792, 11.995], [-11.559, 4.724, 12.02], [-7.439, 4.564, 11.92], [-4.062, 4.573, 11.94], [-2.276, 1.816, 12.281], [-9.23, 1.789, 12.274], [-16.839, 0.553, 13.694], [-13.728, 0.566, 13.717], [-5.761, 3.648, 13.622], [-0.854, 0.784, 13.932], [-15.284, 3.176, 13.765], [-9.035, 3.684, 13.725], [-7.394, 0.964, 13.826], [-2.513, 3.674, 13.777], [-10.667, 0.814, 13.953], [-18.318, 3.289, 13.902], [-4.122, 0.97, 13.844], [-12.268, 3.299, 13.926], [-15.289, 5.143, 16.296], [-18.448, 5.264, 16.412], [-5.763, 5.475, 16.336], [-7.344, 2.795, 16.146], [-12.13, 5.276, 16.42], [-8.916, 5.43, 16.4], [-4.197, 2.793, 16.165], [-2.602, 5.43, 16.416], [-10.471, 2.68, 16.29], [-16.865, 2.425, 16.341], [-13.713, 2.434, 16.351], [-1.051, 2.657, 16.295], [-18.463, 3.411, 18.776], [-16.867, 0.67, 19.106], [-2.601, 3.461, 18.758], [-0.979, 0.709, 19.13], [-5.762, 3.496, 18.719], [-4.164, 0.753, 19.129], [-8.922, 3.475, 18.764], [-7.343, 0.761, 19.108], [-12.119, 3.422, 18.789], [-10.545, 0.721, 19.1], [-15.298, 3.404, 18.774], [-13.724, 0.672, 19.092], [-18.475, 5.633, 21.984], [-16.889, 2.88, 21.272], [-2.586, 5.651, 21.982], [-1.007, 2.902, 21.268], [-5.752, 5.645, 21.954], [-4.171, 2.918, 21.257], [-8.928, 5.619, 21.912], [-7.325, 2.902, 21.248], [-12.116, 5.601, 21.917], [-10.518, 2.871, 21.256], [-15.301, 5.608, 21.955], [-13.717, 2.864, 21.265]]}, "structure_relaxed_in_r2scan": {"lattice_angstrom": [[0.0, 5.388, 0.0], [-19.049, 0.0, 0.0], [-2.908, -1.397, 39.597]], "species": ["Hf", "Hf", "Hf", "Hf", "Hf", "Hf", "Hf", "Hf", "Hf", "Hf", "Hf", "Hf", "Hf", "Hf", "Hf", "Hf", "Hf", "Hf", "Hf", "Hf", "Hf", "Hf", "Hf", "Hf", "S", "S", "S", "S", "S", "S", "S", "S", "S", "Zn", "S", "S", "Zn", "Zn", "Zn", "Zn", "Zn", "Zn", "Zn", "Zn", "Zn", "S", "S", "S", "S", "S", "S", "S", "S", "S", "S", "Zn", "Zn", "Zn", "Zn", "Zn", "S", "S", "S", "S", "S", "Zn", "Zn", "Zn", "Zn", "Zn", "S", "S", "S", "S", "S", "Zn", "Zn", "Zn", "Zn", "Zn", "S", "S", "S", "S", "S", "Zn", "Zn", "Zn", "Zn", "Zn", "S", "S", "S", "S", "S", "Zn", "Zn", "Zn", "Zn", "Zn", "S", "S", "S", "S", "S", "Zn", "Zn", "Zn", "Zn", "Zn", "S", "S", "S", "S", "S", "Zn", "Zn", "Zn", "Zn", "Zn", "S", "S", "Zn", "S", "S", "Zn", "S", "Zn", "Zn", "Zn", "Zn", "S", "Zn", "Zn", "S", "S", "S", "Zn", "S", "Zn", "Zn", "Zn", "Zn", "S", "S", "S", "S", "S", "S", "S", "Hf", "Hf", "Hf", "Hf", "Hf", "Hf", "Hf", "Hf", "Hf", "Hf", "Hf", "Hf", "Hf", "Hf", "Hf", "Hf", "Hf", "Hf", "Hf", "Hf", "Hf", "Hf", "Hf", "Hf", "Hf", "Hf", "Hf", "Hf", "Hf", "Hf", "Hf", "Hf", "Hf", "Hf", "Hf", "Hf", "Hf", "Hf", "Hf", "Hf", "Hf", "Hf", "Hf", "Hf", "Hf", "Hf", "Hf", "Hf"], "cartesian_positions_angstrom": [[-9.238, 4.271, -15.799], [-5.981, 4.277, -15.805], [-2.795, 4.334, -15.784], [-18.708, 4.373, -15.747], [-12.427, 4.322, -15.774], [-15.567, 4.371, -15.742], [-7.609, 1.462, -14.856], [-4.415, 1.589, -14.742], [-10.806, 1.578, -14.735], [-1.256, 1.601, -14.593], [-13.968, 1.611, -14.586], [-17.139, 1.628, -14.55], [-7.61, 4.14, -13.292], [-10.802, 4.25, -13.239], [-4.423, 4.258, -13.245], [-1.257, 4.279, -13.178], [-13.968, 4.288, -13.173], [-17.138, 4.299, -13.156], [-6.099, 1.477, -12.042], [-9.121, 1.475, -12.044], [-2.939, 1.58, -11.879], [-12.285, 1.578, -11.873], [-15.51, 1.561, -11.807], [-18.766, 1.561, -11.808], [-9.186, 4.117, -11.375], [-6.036, 4.119, -11.376], [-2.886, 4.169, -11.273], [-12.34, 4.166, -11.268], [-18.738, 4.147, -11.229], [-15.538, 4.145, -11.227], [-1.532, 1.45, -9.611], [-13.695, 1.448, -9.609], [-17.138, 1.454, -9.597], [-7.612, 5.581, -9.96], [-4.894, 1.57, -9.787], [-10.33, 1.566, -9.788], [-11.774, 5.282, -9.326], [-3.454, 5.283, -9.329], [-15.38, 5.298, -9.255], [-18.898, 5.298, -9.255], [-5.678, 2.727, -7.841], [-9.552, 2.725, -7.842], [-1.848, 2.67, -7.631], [-13.383, 2.67, -7.63], [-17.14, 2.67, -7.597], [-7.616, 4.085, -7.916], [-11.509, 4.015, -7.507], [-3.721, 4.016, -7.509], [-15.273, 4.007, -7.449], [-19.007, 4.007, -7.45], [-13.332, 1.347, -5.716], [-9.489, 1.386, -5.837], [-5.745, 1.387, -5.838], [-1.903, 1.348, -5.718], [-17.142, 1.342, -5.703], [-11.386, 0.053, -5.667], [-7.616, -0.07, -5.847], [-3.848, 0.053, -5.668], [-0.006, 0.044, -5.621], [-15.23, 0.044, -5.621], [-11.43, 4.041, -3.81], [-7.62, 4.041, -3.81], [-3.81, 4.041, -3.81], [0.0, 4.041, -3.81], [-15.24, 4.041, -3.81], [-9.525, 2.694, -3.81], [-5.715, 2.694, -3.81], [-1.905, 2.694, -3.81], [-17.144, 2.694, -3.81], [-13.335, 2.694, -3.81], [-9.525, 1.347, -1.905], [-5.715, 1.347, -1.905], [-1.905, 1.347, -1.905], [-17.144, 1.347, -1.905], [-13.335, 1.347, -1.905], [-7.62, 0.0, -1.905], [-3.81, 0.0, -1.905], [0.0, 0.0, -1.905], [-15.24, 0.0, -1.905], [-11.43, 0.0, -1.905], [-7.62, 4.041, 0.0], [-3.81, 4.041, 0.0], [0.0, 4.041, 0.0], [-15.24, 4.041, 0.0], [-11.43, 4.041, 0.0], [-5.715, 2.694, 0.0], [-1.905, 2.694, 0.0], [-17.144, 2.694, 0.0], [-13.335, 2.694, 0.0], [-9.525, 2.694, 0.0], [-5.715, 1.347, 1.905], [-1.905, 1.347, 1.905], [-17.144, 1.347, 1.905], [-13.335, 1.347, 1.905], [-9.525, 1.347, 1.905], [-3.81, 0.0, 1.905], [0.0, 0.0, 1.905], [-15.24, 0.0, 1.905], [-11.43, 0.0, 1.905], [-7.62, 0.0, 1.905], [-3.81, 4.041, 3.81], [0.0, 4.041, 3.81], [-15.24, 4.041, 3.81], [-11.43, 4.041, 3.81], [-7.62, 4.041, 3.81], [-1.905, 2.694, 3.81], [-17.144, 2.694, 3.81], [-13.335, 2.694, 3.81], [-9.525, 2.694, 3.81], [-5.715, 2.694, 3.81], [-1.907, 1.326, 5.659], [-17.148, 1.356, 5.71], [-13.334, 1.356, 5.711], [-9.528, 1.325, 5.659], [-5.717, 1.318, 5.694], [-0.011, -0.009, 5.75], [-15.241, 0.022, 5.721], [-11.424, -0.01, 5.752], [-7.625, -0.025, 5.76], [-3.809, -0.026, 5.759], [-3.811, 3.983, 7.647], [-7.63, 3.982, 7.645], [-17.153, 2.77, 7.558], [-15.243, 4.104, 7.667], [-11.438, 4.055, 7.677], [-13.335, 2.766, 7.563], [-0.002, 4.056, 7.674], [-5.72, 2.682, 7.584], [-9.547, 2.646, 7.579], [-1.894, 2.647, 7.58], [-3.75, 5.356, 9.552], [-5.726, 1.226, 9.408], [-15.249, 0.126, 9.526], [-7.7, 5.351, 9.553], [-9.53, 1.286, 9.376], [-17.15, 1.459, 9.473], [-1.916, 1.288, 9.378], [-11.42, 5.486, 9.575], [-13.346, 1.456, 9.481], [-19.075, 5.49, 9.566], [-16.985, 2.384, 11.565], [-13.532, 2.384, 11.571], [-5.74, 1.833, 11.574], [-15.26, 4.891, 11.855], [-18.819, 4.849, 11.976], [-11.68, 4.83, 11.986], [-7.424, 4.55, 11.941], [-4.076, 4.55, 11.943], [-2.269, 1.819, 12.24], [-9.232, 1.817, 12.245], [-16.852, 0.608, 13.739], [-13.705, 0.619, 13.747], [-5.756, 3.641, 13.707], [-0.872, 0.792, 13.915], [-15.275, 3.215, 13.783], [-8.978, 3.645, 13.796], [-7.395, 0.965, 13.82], [-2.538, 3.639, 13.799], [-10.636, 0.814, 13.932], [-18.35, 3.339, 13.904], [-4.107, 0.961, 13.828], [-12.206, 3.35, 13.919], [-15.286, 5.207, 16.308], [-18.433, 5.314, 16.43], [-5.751, 5.437, 16.303], [-7.347, 2.764, 16.211], [-12.135, 5.318, 16.42], [-8.906, 5.413, 16.389], [-4.169, 2.761, 16.206], [-2.593, 5.408, 16.402], [-10.449, 2.692, 16.299], [-16.836, 2.478, 16.274], [-13.713, 2.493, 16.288], [-1.064, 2.669, 16.279], [-18.453, 3.423, 18.77], [-16.868, 0.709, 19.099], [-2.582, 3.49, 18.794], [-0.984, 0.726, 19.147], [-5.746, 3.536, 18.778], [-4.15, 0.774, 19.105], [-8.919, 3.509, 18.836], [-7.324, 0.786, 19.074], [-12.118, 3.445, 18.822], [-10.529, 0.745, 19.084], [-15.296, 3.441, 18.795], [-13.73, 0.713, 19.068], [-18.473, 5.56, 22.033], [-16.898, 2.796, 21.257], [-2.568, 5.563, 22.015], [-0.991, 2.834, 21.266], [-5.727, 5.519, 21.948], [-4.154, 2.814, 21.256], [-8.916, 5.477, 21.888], [-7.3, 2.772, 21.256], [-12.13, 5.468, 21.908], [-10.526, 2.744, 21.27], [-15.319, 5.509, 21.972], [-13.729, 2.745, 21.258]]}}], "notes_on_the_results": {"notes": ["in cells 1, 2, 3 and 4 the two interfaces together are rich in the semiconductor's anions, as the search could choose among a face's endings and add atoms; a real contact with fewer to draw on could have another barrier", "in 3 of its 4 cells the two crystals have mixed, so the interface isn't abrupt: the barrier there is that of the mixed layer found, and not of the contact's own crystal and face, and the interface energy includes the heat of that reaction, as far as this thin cell and short search let it go", "the search could add or remove atoms at the chemical potentials given, as if from a reservoir, and the interface energy includes what that gained; had the two crystals been their only source, with pure elements left over, the same cells would give 0.11 J/m², or less if those elements reacted in turn", "the calculated gap is 0.2 to 0.4 eV narrower than the measured one"]}, "run_times": ["structure search with the learned potential PET-MAD, 7 runs (150 to 198 atoms): 678 to 1,032 s each on 16 vCPUs (AMD EPYC).", "r²SCAN relaxation in our DFT code, 3 runs (150 to 174 atoms): 489 to 1,862 s each on 16 vCPUs (AMD EPYC).", "r²SCAN single point in our DFT code (150 atoms): 2,300 s on 16 vCPUs (Intel Xeon).", "r²SCAN single point in our DFT code, 3 runs (171 to 198 atoms): 245 to 499 s each on 60 vCPUs (AMD EPYC, Intel Xeon).", "r²SCAN relaxation in our DFT code (198 atoms): 496 s on 60 vCPUs (AMD EPYC)."]}